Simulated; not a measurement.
{"formula": "CaYbPBr", "space_group": "R3m", "property": "orbital make-up of the electronic states", "method": {"name": "r²SCAN+rVV10, with Löwdin's projections of the states", "program": "our DFT code", "known_error": "In our tests on 61 crystals, our DFT code and VASP agreed within 0.05 eV on a centre and 1 point on a share nine times in ten, but another choice of orbitals often changes a share by 10 to 60% of itself, and typically moves a centre by 0.1 eV, or by 0.3 for an early metal's d and 0.7 for a metal's p."}, "notes": ["Our DFT code projects the states on free atoms' orbitals, made orthogonal by Löwdin's method, and our own script averages over energy, so counts and shares are approximate.", "A shell's centre is the mean energy of the middle 80% of its filled states, over all its element's atoms, and its marks are the means around their 10% and 90% points. Its count includes its share of the bonds, so a formally empty shell has one too.", "Energies are from the Fermi level, and states are counted down to −12 eV, or −17 for Yb 5d, P 3p and Br 4p. A shell may have gaps between its marks, so its centre is a mean and needn't be a level. Weight in a distant band can pull a mark far out, and the centre too.", "Densities of states are of both spins, and are converged to about 5%, except beside narrow peaks and in dips. Those at the Fermi level are averaged over about 0.1 eV, so beside a steep edge they take in its tail.", "Most metals' empty p shells aren't projected on, so their neighbours' counts and shares take in part of that weight.", "The empty d shell of Ca is projected on for the shares, and not for the counts.", "The d shells of Ca and Yb are wide enough to take in part of the neighbours' states, so their weight in the filled states and at the Fermi level can be too high.", "These states are calculated without spin–orbit coupling, which would split Br 4p and Yb 4f.", "The remaining notes are on the crystal's structure and ground state.", "r²SCAN binds trivalent Yb too weakly, by about 0.6 eV for each Yb atom beyond its usual error, and divalent YbCl₂ by 0.4, in our tests against measurement."], "caution": "Some of these results are doubtful; see the notes after them.", "values": {"filled_shells": {"Yb 5d": {"electrons_per_atom": 1.5, "centre_eV": null, "lower_mark_eV": null, "upper_mark_eV": -1.5}, "Yb 4f": {"electrons_per_atom": 13.8, "centre_eV": -0.12, "lower_mark_eV": -0.2, "upper_mark_eV": -0.1}, "P 3p": {"electrons_per_atom": 4.4, "centre_eV": -2.68, "lower_mark_eV": -3.5, "upper_mark_eV": -2.1}, "Br 4p": {"electrons_per_atom": 5.5, "centre_eV": -6.34, "lower_mark_eV": -7.0, "upper_mark_eV": -5.6}}, "states_at_the_fermi_level_per_eV_per_atom": 0.44, "mean_states_per_eV_per_atom_in_ranges_from_the_fermi_level": {"−1.5 to 0 eV": 2.33, "−0.3 to 0 eV": 11.67, "0 to 0.3 eV": 0.094, "0 to 1.5 eV": 0.3}, "shares_at_the_fermi_level_percent": {"Yb 4f": 97, "Ca 3d": 1, "Yb 5d": 1, "P 3p": 1}, "states_at_the_fermi_level_per_eV_per_atom_of_its_element": {"Ca 3d": 0.014, "Yb 5d": 0.014, "Yb 4f": 1.72, "P 3p": 0.011, "Br 4p": 0.003}}, "structure": {"cell": {"a": 4.147, "c": 20.626}, "sites": [["Ca", "3a", 0, 0, 0], ["Yb", "3a", 0, 0, 0.4728], ["P", "3a", 0, 0, 0.7385], ["Br", "3a", 0, 0, 0.2354]], "relaxed_in": "r²SCAN+rVV10", "starting_structure": "a calculated one from the Open Quantum Materials Database"}, "ground_state": {"method": "r²SCAN+rVV10", "program": "our DFT code", "energy_above_hull_meV_per_atom": 16, "magnetic_order": "none"}, "notes_on_the_results": {"notes": ["Part of Yb 5d lies far down, among the s bands, which pull its lower mark down to −10.1 eV, and can pull its centre too, which comes out at −4.58 eV, so neither is given as a value.", "Averaged over about 0.1 eV, the curve that gives the ranges' means has 5.780 at its own Fermi level, so the figures at the Fermi level depend much on how the states are smeared and sampled.", "Within 1.5 eV of the Fermi level the density of states, per eV and atom and averaged over about 0.1 eV, is highest (16.58) at −0.10 eV. It stays above half of that from −0.23 to −0.03 eV. Unaveraged, it is under 0.002, as in a gap or a very light band, from about −1.88 to −0.23 eV.", "The remaining notes are on the crystal's structure and ground state.", "r²SCAN puts ytterbium's filled 4f states too high, which often closes a gap. In that functional the crystal's electrons nearly fill whole bands, so the real one may well be a semiconductor."]}, "run_times": {"this_property": ["Our DFT code, r²SCAN+rVV10 single point with density of states, 2 runs (4 atoms, 10×10×10 k-mesh, 19×19×19 k-mesh for the density of states): 53 s each on 16 vCPUs (Intel Xeon).", "Of these, the runs added for the analysis of the shells (methods run: r²SCAN+rVV10) used 14 vCPU-minutes.", "Of these, the runs added for the analysis of the Fermi level (methods run: r²SCAN+rVV10) used 14 vCPU-minutes.", "A calculation may also rest on runs that weren't added for it."]}}